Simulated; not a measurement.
{"formula": "CuNiRhF6", "space_group": "P4_2nm", "property": "infrared spectrum", "method": {"name": "PBEsol+U (U = 7 eV on Cu and 6.2 eV on Ni), from the harmonic vibrations at Γ and the Born charges", "program": "dft", "known_error": "In our tests of r²SCAN on 200 measured infrared and Raman lines of 41 crystals, half of the frequencies were within 1.6% and nine in ten within 7%, soft ones worst, but no intensity was compared with a measurement; none of those tests was on a magnet or was in PBEsol+U."}, "notes": ["By symmetry, the optical modes are 3B1 + 9B2, seen in Raman spectra alone; 8A1 + 14E, seen in both Raman and infrared spectra; and 3A2, seen in neither.", "Only a few kinds of bond are examined in naming a mode's motion, so it may also stretch others.", "The lines are at their harmonic, transverse frequencies. Stability away from Γ wasn't calculated. Intensities are areas, averaged over directions and for a mole of the formula as it's written. A relative one has the largest as 100, and is null where symmetry forbids the line. Brackets give the direction of the field that is absorbed. Only the main shares of the kinetic energy are given.", "The remaining notes are on the crystal's structure and ground state.", "r²SCAN+U can choose the wrong magnetic order, or give one to a crystal that really has none."], "caution": "Some of these results are doubtful; see the notes after them.", "values": {"infrared_active_lines": 22, "strongest_line_cm-1": 473, "its_intensity_km_per_mol": 787, "total_intensity_km_per_mol": 2055, "highest_polar_longitudinal_frequency_cm-1": 549, "lines": [{"frequency_cm-1": 24, "symmetry": "B1", "relative_intensity": null, "raman_active": true, "kinetic_energy": "F 100%"}, {"frequency_cm-1": 67, "symmetry": "E (⊥ c)", "relative_intensity": 0, "raman_active": true, "kinetic_energy": "Cu 71%"}, {"frequency_cm-1": 81, "symmetry": "E (⊥ c)", "relative_intensity": 0, "raman_active": true, "kinetic_energy": "F 39%, Rh 28%, Ni 26%"}, {"frequency_cm-1": 87, "symmetry": "A2", "relative_intensity": null, "raman_active": false, "kinetic_energy": "F 100%"}, {"frequency_cm-1": 122, "symmetry": "E (⊥ c)", "relative_intensity": 7, "raman_active": true, "kinetic_energy": "Cu 61%, F 29%"}, {"frequency_cm-1": 129, "symmetry": "B2", "relative_intensity": null, "raman_active": true, "kinetic_energy": "Cu 61%, Rh 17%"}, {"frequency_cm-1": 145, "symmetry": "E (⊥ c)", "relative_intensity": 3, "raman_active": true, "kinetic_energy": "F 84%"}, {"frequency_cm-1": 167, "symmetry": "A1 (∥ c)", "relative_intensity": 7, "raman_active": true, "kinetic_energy": "Cu 76%"}, {"frequency_cm-1": 172, "symmetry": "B2", "relative_intensity": null, "raman_active": true, "kinetic_energy": "Rh 50%, F 28%, Cu 22%"}, {"frequency_cm-1": 183, "symmetry": "A2", "relative_intensity": null, "raman_active": false, "kinetic_energy": "F 100%"}, {"frequency_cm-1": 188, "symmetry": "B1", "relative_intensity": null, "raman_active": true, "kinetic_energy": "F 100%"}, {"frequency_cm-1": 188, "symmetry": "E (⊥ c)", "relative_intensity": 2, "raman_active": true, "kinetic_energy": "Ni 48%, F 36%"}, {"frequency_cm-1": 202, "symmetry": "B2", "relative_intensity": null, "raman_active": true, "kinetic_energy": "Ni 61%, F 28%"}, {"frequency_cm-1": 208, "symmetry": "E (⊥ c)", "relative_intensity": 11, "raman_active": true, "kinetic_energy": "Ni 51%, F 42%"}, {"frequency_cm-1": 210, "symmetry": "A2", "relative_intensity": null, "raman_active": false, "kinetic_energy": "F 100%"}, {"frequency_cm-1": 219, "symmetry": "B1", "relative_intensity": null, "raman_active": true, "kinetic_energy": "F 100%"}, {"frequency_cm-1": 221, "symmetry": "E (⊥ c)", "relative_intensity": 0, "raman_active": true, "kinetic_energy": "F 60%, Rh 29%"}, {"frequency_cm-1": 240, "symmetry": "A1 (∥ c)", "relative_intensity": 9, "raman_active": true, "kinetic_energy": "Ni 63%, Rh 20%, F 16%"}, {"frequency_cm-1": 251, "symmetry": "E (⊥ c)", "relative_intensity": 0, "raman_active": true, "kinetic_energy": "F 68%, Rh 24%"}, {"frequency_cm-1": 267, "symmetry": "E (⊥ c)", "relative_intensity": 5, "raman_active": true, "kinetic_energy": "F 88%", "motion": "stretches Ni–F"}, {"frequency_cm-1": 307, "symmetry": "E (⊥ c)", "relative_intensity": 0, "raman_active": true, "kinetic_energy": "F 75%, Ni 22%", "motion": "stretches Ni–F"}, {"frequency_cm-1": 326, "symmetry": "E (⊥ c)", "relative_intensity": 4, "raman_active": true, "kinetic_energy": "F 87%", "motion": "stretches Ni–F"}, {"frequency_cm-1": 331, "symmetry": "A1 (∥ c)", "relative_intensity": 0, "raman_active": true, "kinetic_energy": "F 96%", "motion": "stretches Ni–F"}, {"frequency_cm-1": 340, "symmetry": "B2", "relative_intensity": null, "raman_active": true, "kinetic_energy": "F 88%"}, {"frequency_cm-1": 343, "symmetry": "A1 (∥ c)", "relative_intensity": 5, "raman_active": true, "kinetic_energy": "F 87%"}, {"frequency_cm-1": 368, "symmetry": "B2", "relative_intensity": null, "raman_active": true, "kinetic_energy": "F 91%"}, {"frequency_cm-1": 407, "symmetry": "A1 (∥ c)", "relative_intensity": 34, "raman_active": true, "kinetic_energy": "F 80%, Rh 17%", "motion": "stretches Ni–F"}, {"frequency_cm-1": 415, "symmetry": "B2", "relative_intensity": null, "raman_active": true, "kinetic_energy": "F 83%", "motion": "stretches Ni–F"}, {"frequency_cm-1": 473, "symmetry": "E (⊥ c)", "relative_intensity": 100, "raman_active": true, "kinetic_energy": "F 75%, Rh 25%", "motion": "stretches Rh–F"}, {"frequency_cm-1": 478, "symmetry": "E (⊥ c)", "relative_intensity": 0, "raman_active": true, "kinetic_energy": "F 93%", "motion": "stretches Rh–F"}, {"frequency_cm-1": 485, "symmetry": "A1 (∥ c)", "relative_intensity": 10, "raman_active": true, "kinetic_energy": "F 91%", "motion": "stretches Rh–F"}, {"frequency_cm-1": 486, "symmetry": "B2", "relative_intensity": null, "raman_active": true, "kinetic_energy": "F 100%", "motion": "stretches Rh–F"}, {"frequency_cm-1": 492, "symmetry": "E (⊥ c)", "relative_intensity": 37, "raman_active": true, "kinetic_energy": "F 76%, Rh 23%", "motion": "stretches Rh–F"}, {"frequency_cm-1": 493, "symmetry": "A1 (∥ c)", "relative_intensity": 22, "raman_active": true, "kinetic_energy": "F 85%", "motion": "stretches Rh–F"}, {"frequency_cm-1": 519, "symmetry": "B2", "relative_intensity": null, "raman_active": true, "kinetic_energy": "F 92%", "motion": "stretches Rh–F"}, {"frequency_cm-1": 528, "symmetry": "A1 (∥ c)", "relative_intensity": 3, "raman_active": true, "kinetic_energy": "F 99%", "motion": "stretches Rh–F"}, {"frequency_cm-1": 550, "symmetry": "B2", "relative_intensity": null, "raman_active": true, "kinetic_energy": "F 78%, Rh 20%", "motion": "stretches Rh–F"}]}, "structure": {"cell": {"a": 4.704, "c": 9.607}, "sites": [["Cu", "2a", 0, 0, 0], ["Ni", "2a", 0, 0, 0.3334], ["Rh", "2a", 0, 0, 0.667], ["F", "4c", 0.1939, 0.1939, 0.5005], ["F", "4c", 0.197, 0.197, 0.1717], ["F", "4c", 0.2007, 0.2007, 0.8299]], "relaxed_in": "r²SCAN+U (U = 2.4 eV on Ni)", "starting_structure": "a calculated one from the Alexandria database"}, "ground_state": {"method": "r²SCAN+U", "program": "dft", "energy_above_hull_meV_per_atom": 100, "magnetic_order": "ferrimagnetic"}, "notes_on_the_results": {"notes": ["In r²SCAN+U the gap is under 0.3 eV, so the crystal was relaxed again in PBEsol+U, with a U of 7 eV on Cu and 6.2 eV on Ni. These results are for that crystal, and the structure that is given is the one from which it began. The new cell is 1.5% larger, and its gap on the k-mesh is 1.46 eV.", "The Born charges, as means over directions and each element's atoms, are 1.42 for Cu, 2.39 for Ni, 2.57 for Rh and −1.06 for F. A line's dipole needn't follow from the mean Born charges, since their principal values run from 1.97 to 2.97 for Rh and from −2.22 to −0.41 for F.", "The lowest vibration at Γ, at 24 cm⁻¹, is too near zero to tell whether the crystal would distort.", "The stiffness against its softest strain is too small, or too uncertain, to tell whether the structure is mechanically stable.", "The remaining notes are on the crystal's structure and ground state.", "The crystal has moments on Cu, which has no U, and in our tests on such compounds so narrow a gap in r²SCAN+U was typically a seventh of HSE06's."]}, "run_times": {"this_property": ["PBEsol+U single point, 2 runs (18 atoms, spin-polarised): 18 s (75 k-points) and 40 s (192 k-points) on 4 vCPUs (Intel Xeon).", "PBEsol+U relaxation (18 atoms, 75 k-points, spin-polarised, 7 steps): 13 s on 16 vCPUs (Intel Xeon).", "PBEsol+U single point with band energies, 2 runs (18 atoms, 192 k-points, spin-polarised): 16 s (bands at 31 k-points) and 22 s (bands at 48 k-points) on 16 vCPUs (Intel Xeon).", "PBEsol+U single point with band energies (18 atoms, 192 k-points, bands at 17 k-points, spin-polarised): 42 s on 4 vCPUs (Intel Xeon).", "PBEsol+U DFPT Γ-point phonons, permittivity and Born charges with their ground state (18 atoms, 100 k-points, further k-points of its own for the field's response, spin-polarised): 4.4 min on 16 vCPUs (AMD EPYC).", "Together these used 90 vCPU-minutes."]}}